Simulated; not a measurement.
{"formula": "La3Ga2Sn2", "space_group": "Immm", "property": "plasma frequency and Fermi velocity", "method": {"name": "r²SCAN", "program": "The DFT code and BoltzTraP2 26.3.1", "known_error": "In our tests on 28 metals, its plasma frequencies missed the measured ones by 13% in the median and were mostly too high, most of all in the magnets Fe and FeSn, at 1.7 and 2.6 times the measured."}, "notes": ["BoltzTraP2 interpolated the bands from 1728 irreducible k-points. The sums over the Fermi surface are at 300 K, without spin–orbit coupling. The plasma frequency is Drude's, unscreened. All electrons are taken to have one mean free path λ, which isn't calculated. Correlations that make electrons heavier are left out.", "These are the figures of the magnetic order that is given, and can change much with that order.", "The remaining notes are on the crystal's structure and ground state.", "r²SCAN can give a metal moments that are too large, or that the real one lacks, and can choose the wrong order."], "caution": "The crystal's structure or ground state is in some doubt; see the notes after the results.", "values": {"plasma_frequency_eV": 2.08, "rms_fermi_velocity_1e5_m_per_s": 3.06, "resistivity_times_mean_free_path_1e-16_ohm_m2": 39.5, "lowest_plasma_frequency_eV": 1.05, "highest_plasma_frequency_eV": 3.14, "resistivity_times_mean_free_path_along_best_axis_1e-16_ohm_m2": 18.7, "resistivity_times_mean_free_path_along_worst_axis_1e-16_ohm_m2": 119}, "structure": {"cell": {"a": 4.397, "b": 4.645, "c": 19.628}, "sites": [["La", "2a", 0, 0, 0], ["La", "4j", 0.5, 0, 0.184], ["Ga", "4i", 0, 0, 0.4381], ["Sn", "4j", 0.5, 0, 0.3585]], "relaxed_in": "r²SCAN", "starting_structure": "a calculated one from the Alexandria database"}, "ground_state": {"method": "r²SCAN", "program": "dft", "energy_above_hull_meV_per_atom": 25, "magnetic_order": "antiferromagnetic", "kind_of_order_is_decided_in_this_method": false}, "notes_on_the_results": {"notes": ["The plasma frequency is 3.14 eV along a, 1.40 along b and 1.05 along c, with a root mean square of 2.08. On their own k-mesh, these sums have 0.50 states per eV and atom at the Fermi level.", "The resistivity times λ is 18.7 × 10⁻¹⁶ Ω m² along a, 70.7 along b and 119 along c, with a harmonic mean of 39.5.", "The remaining notes are on the crystal's structure and ground state.", "The magnetic order is undecided, since the lowest states are too close to rank with confidence."]}, "run_times": {"this_property": ["r²SCAN single point with band energies, 10 runs (14 atoms, 240 k-points, spin-polarised): from 46 s (bands at 45 k-points) to 3.2 min (bands at 864 k-points) on 16 vCPUs (AMD EPYC), summing to 20 min.", "BoltzTraP2, band interpolation and Boltzmann transport, 5 runs (14 atoms): from 3 s (14 bands, 45 irreducible k-points) to 19 s (16 bands, 1,728 irreducible k-points) on 4 vCPUs (AMD EPYC), summing to 37 s.", "Together these used 5.5 vCPU-hours."]}}